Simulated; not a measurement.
{"material": "amorphous SiO₂/largely crystalline HfO₂ with an oxide layer of 50% Ce and 50% Y", "family": "dipole layers between amorphous silica and largely crystalline hafnia", "design": {"dopant": "Y", "codopant": "Ce", "share": 50}, "added_cations_1e14_per_cm2": {"Ce": 3.63, "Y": 3.63}, "method": "Learned potentials made this structure. NEP89 quenched the two films, and PET-MAD relaxed them, and then, with every mass set to 25 u, melted the middle of the stack at 5000 K, held it at 3200 K for 4.5 ps, cooled it to 1400 K in 9 ps and then to 100 K, and relaxed it. r²SCAN at 500 eV (PAW, Γ point, dipole correction) then relaxed it for up to 12 steps, towards 0.12 eV/Å. Atoms tagged 0 stayed where the potentials put them, and those tagged 2 moved as one body. The undoped stacks' and crystalline oxides' values were calculated beforehand in the DFT code, with the same PAW files. A threshold shift is the vacuum step of a blank, which is the same stack with a layer of HfO₂, less this stack's.", "check_against_measurements": "This method missed its check: for six elements, differences between mean shifts were 0.32 V off, where 0.25 was allowed and predicting no change gives 0.44. That supports a large change's direction, and not its size. The other quantities are unchecked. No measured shift was compared for Ce. Measured with Y alone, in other stacks: −0.14 V for 0.1 nm of its oxide, and −0.22 V for 0.7 nm (Zheng et al., IEEE Transactions on Electron Devices, 2022).", "limits": "There is no silicon channel, gate metal or fixed charge, and the layer was put at the interface by hand. The potentials have no explicit long-range electrostatics. PET-MAD's energies favour large dipoles more than r²SCAN's do, so it probably exaggerates differences between layers. The slab's free faces can set its gap. The melt's height is fixed by an assumed volume for each oxide, which the added thickness mostly repeats.", "note": "This is one small glass. Its step scatters from glass to glass by 0.6 to 1.2 V, depending on the layer, so only the mean of many is a prediction. A state's shares are as the DFT code divides it among the atoms, and another division would give other shares.", "zero_of_the_shifts": "The blank only adds HfO₂ to HfO₂, which should shift nothing, yet its vacuum step lies 0.26 ± 0.05 V from that of the stack with no layer, for an unknown cause. So the zero of these shifts is unsure by about that much, and those from the blank were mostly more negative than the measured ones.", "threshold_shift_of_all_cells_V": {"mean": -0.413, "standard_error": 0.062, "cells": 125, "mean_from_the_stack_with_no_layer": -0.145}, "r2SCAN": {"vacuum_step_hafnia_less_silica_eV": -1.947, "slab_gap_eV": 1.712, "highest_filled_state_shares": {"Si": 0.02, "O": 0.93, "Hf": 0.0, "Y": 0.01, "Ce": 0.03}, "lowest_empty_state_shares": {"Si": 0.0, "O": 0.04, "Hf": 0.0, "Y": 0.0, "Ce": 0.95}, "threshold_shift_V": 0.575, "largest_force_left_eV_per_angstrom": 0.099, "dopants": {"Ce": {"effective_coordination_number": 5.18, "oxygen_bond_angstrom": 2.239, "share_of_its_oxygens_on_Si": 0.56, "share_of_its_oxygens_on_Hf": 0.39}, "Y": {"effective_coordination_number": 4.63, "oxygen_bond_angstrom": 2.238, "share_of_its_oxygens_on_Si": 0.58, "share_of_its_oxygens_on_Hf": 0.47}}, "Si_O_Si_bridges": 38, "oxygens_on_one_Si": 20, "O_O_bonds": 0}, "structure_from_the_learned_potentials": {"cell_angstrom": [10.5, 10.5, 29.0], "elements": "Si Si Si O Si O Si O O O O Si Si Si Si O O Si O Si Si O O Si O Si O O Si O O Si O Si O Si Si O Si Si Si O O O O O O O O Si O O O O Si O O O O O O O O O O O O O O O O O O Hf Hf O O O O O O O O O Hf O O O O O O O O Hf O O O Hf O Hf O O Hf O Hf Hf Hf O O O Hf O O Hf Hf O O Hf O O Hf Hf O O O Hf Hf O O Hf Hf O Hf O O O O Hf Hf O O Hf O O O O Y O Ce Y Ce O O O O O O O O Ce O O O Y Ce Y", "tags": "1011110001110111010111011010011010000100011100000101010010010000010101112111121121112221222121112212112211222222221122221121211112112121121212211111111111111111111111", "positions_angstrom": [[9.569, 0.435, 13.453], [4.583, 10.281, 5.967], [2.868, 9.893, 13.455], [9.581, 10.166, 11.95], [7.699, 9.606, 16.874], [0.53, 1.706, 16.426], [7.96, 3.932, 8.352], [3.571, 0.845, 5.209], [2.392, 4.998, 7.471], [6.57, 4.975, 12.494], [5.799, 6.897, 9.5], [3.458, 5.033, 14.199], [2.43, 1.911, 5.726], [5.544, 3.742, 12.634], [4.445, 3.187, 10.208], [3.148, 0.505, 9.664], [4.439, 0.126, 7.57], [4.485, 6.364, 10.324], [9.932, 1.533, 7.225], [0.418, 5.354, 14.242], [10.142, 0.012, 10.444], [1.744, 8.824, 13.076], [4.771, 2.489, 8.747], [2.417, 1.235, 10.912], [8.294, 3.99, 9.914], [3.667, 1.329, 8.371], [3.112, 6.66, 9.551], [2.744, 3.464, 5.298], [8.448, 7.494, 6.524], [2.009, 5.699, 13.996], [2.921, 2.774, 10.684], [3.612, 7.319, 6.254], [4.404, 9.373, 13.62], [7.721, 10.218, 5.785], [0.664, 5.128, 5.605], [2.115, 6.365, 8.302], [6.062, 6.389, 7.992], [6.941, 9.523, 13.442], [2.249, 4.91, 5.846], [8.604, 1.15, 8.079], [9.87, 1.815, 5.621], [4.617, 4.76, 10.152], [0.113, 9.12, 9.752], [9.13, 7.174, 10.562], [9.361, 3.34, 5.284], [0.924, 1.578, 5.156], [7.606, 2.42, 7.894], [9.434, 7.773, 7.801], [8.337, 8.736, 5.483], [10.039, 7.631, 9.302], [4.711, 6.505, 7.132], [2.686, 0.195, 14.878], [7.852, 10.403, 7.398], [5.622, 1.885, 16.42], [9.651, 4.77, 6.027], [9.295, 4.494, 7.6], [0.684, 6.498, 9.04], [6.132, 10.405, 5.44], [3.072, 6.178, 5.198], [5.483, 2.705, 11.368], [4.128, 8.732, 5.668], [7.008, 7.414, 7.217], [8.808, 6.131, 5.693], [6.715, 4.896, 7.982], [2.352, 7.602, 7.263], [0.838, 1.073, 10.658], [8.712, 0.802, 5.042], [2.879, 0.674, 12.358], [2.51, 1.845, 7.353], [8.99, 0.752, 9.589], [10.179, 5.645, 12.826], [4.608, 7.009, 11.778], [8.622, 1.696, 23.885], [2.921, 6.967, 19.801], [8.539, 0.065, 19.846], [6.722, 7.337, 19.164], [7.223, 1.64, 19.798], [8.592, 3.447, 21.93], [1.746, 3.479, 18.209], [9.672, 3.329, 18.184], [0.937, 8.682, 23.958], [4.477, 8.722, 20.228], [6.462, 5.93, 16.914], [1.927, 5.166, 20.11], [4.746, 5.184, 22.414], [8.625, 8.688, 23.894], [8.589, 10.435, 21.938], [10.278, 6.523, 15.194], [5.866, 3.437, 22.118], [3.376, 1.688, 23.897], [8.595, 6.946, 21.929], [1.992, 1.714, 20.042], [0.622, 6.94, 22.129], [3.099, 3.475, 19.809], [6.909, 3.563, 18.205], [9.807, 5.11, 20.277], [3.378, 8.679, 23.885], [7.336, 6.937, 23.511], [1.802, 0.011, 18.156], [10.002, 5.192, 22.416], [4.656, 5.997, 14.715], [8.023, 4.383, 15.577], [7.33, 3.442, 23.511], [3.343, 6.918, 21.937], [8.499, 6.771, 19.816], [3.062, 10.434, 19.778], [10.002, 8.687, 22.428], [3.336, 10.441, 21.94], [3.337, 3.428, 21.931], [3.376, 5.175, 23.891], [10.002, 1.69, 22.423], [0.935, 1.69, 23.953], [0.932, 5.19, 23.949], [7.333, 10.439, 23.519], [5.398, 8.632, 18.318], [9.758, 1.736, 20.288], [0.614, 3.44, 22.132], [2.087, 10.435, 23.528], [6.186, 8.685, 23.942], [0.615, 10.437, 22.145], [8.355, 3.391, 19.728], [5.804, 5.373, 18.802], [6.181, 5.188, 23.94], [4.273, 6.941, 18.266], [8.622, 5.196, 23.881], [0.52, 5.06, 18.599], [5.63, 1.844, 18.489], [7.28, 5.109, 20.156], [4.496, 1.782, 20.228], [2.085, 6.932, 23.521], [8.337, 6.405, 16.047], [9.286, 6.179, 18.03], [4.745, 1.689, 22.42], [9.46, 8.619, 20.091], [6.183, 1.695, 23.944], [9.717, 0.158, 18.296], [7.188, 9.858, 18.472], [4.754, 8.683, 22.418], [0.621, 1.69, 18.488], [5.861, 10.438, 22.134], [0.288, 3.889, 14.883], [2.086, 3.436, 23.519], [5.868, 6.934, 22.12], [4.447, 5.235, 20.318], [9.737, 9.655, 14.402], [3.412, 3.847, 15.333], [10.256, 8.064, 13.156], [1.906, 8.711, 19.948], [5.801, 3.997, 15.915], [9.13, 2.498, 15.639], [1.906, 2.129, 14.921], [3.993, 4.284, 12.846], [4.497, 3.623, 18.295], [5.89, 2.842, 13.953], [4.545, 0.006, 18.328], [8.298, 1.411, 13.768], [7.919, 0.537, 16.187], [8.789, 8.417, 16.847], [6.224, 9.014, 16.36], [5.767, 7.567, 13.502], [1.462, 6.796, 18.218], [0.308, 1.479, 13.625], [7.712, 7.038, 14.256], [0.44, 8.783, 18.136], [6.202, 0.498, 14.48], [8.465, 5.317, 11.486]]}, "structure_after_r2SCAN": {"cell_angstrom": [10.5, 10.5, 29.0], "elements": "Si Si Si O Si O Si O O O O Si Si Si Si O O Si O Si Si O O Si O Si O O Si O O Si O Si O Si Si O Si Si Si O O O O O O O O Si O O O O Si O O O O O O O O O O O O O O O O O O Hf Hf O O O O O O O O O Hf O O O O O O O O Hf O O O Hf O Hf O O Hf O Hf Hf Hf O O O Hf O O Hf Hf O O Hf O O Hf Hf O O O Hf Hf O O Hf Hf O Hf O O O O Hf Hf O O Hf O O O O Y O Ce Y Ce O O O O O O O O Ce O O O Y Ce Y", "tags": "1011110001110111010111011010011010000100011100000101010010010000010101112111121121112221222121112212112211222222221122221121211112112121121212211111111111111111111111", "positions_angstrom": [[9.508, 0.364, 13.404], [4.583, 10.281, 5.967], [2.828, 9.846, 13.439], [9.55, 10.131, 11.893], [7.639, 9.567, 16.825], [0.47, 1.686, 16.392], [7.96, 3.932, 8.352], [3.571, 0.845, 5.209], [2.392, 4.998, 7.471], [6.579, 4.944, 12.493], [5.799, 6.888, 9.506], [3.439, 4.975, 14.174], [2.43, 1.911, 5.726], [5.552, 3.714, 12.612], [4.44, 3.183, 10.199], [3.156, 0.495, 9.663], [4.439, 0.126, 7.57], [4.475, 6.358, 10.315], [9.932, 1.533, 7.225], [0.398, 5.312, 14.232], [10.151, 0.012, 10.414], [1.713, 8.788, 13.012], [4.771, 2.489, 8.747], [2.427, 1.214, 10.911], [8.293, 3.986, 9.917], [3.667, 1.329, 8.371], [3.106, 6.673, 9.551], [2.744, 3.464, 5.298], [8.448, 7.494, 6.524], [1.988, 5.632, 13.979], [2.927, 2.756, 10.705], [3.612, 7.319, 6.254], [4.35, 9.314, 13.657], [7.721, 10.218, 5.785], [0.664, 5.128, 5.605], [2.115, 6.365, 8.302], [6.062, 6.389, 7.992], [6.867, 9.477, 13.344], [2.249, 4.91, 5.846], [8.604, 1.15, 8.079], [9.87, 1.815, 5.621], [4.593, 4.754, 10.142], [0.138, 9.137, 9.709], [9.183, 7.212, 10.601], [9.361, 3.34, 5.284], [0.924, 1.578, 5.156], [7.606, 2.42, 7.894], [9.434, 7.773, 7.801], [8.337, 8.736, 5.483], [10.057, 7.643, 9.291], [4.711, 6.505, 7.132], [2.61, 0.139, 14.861], [7.852, 10.403, 7.398], [5.611, 1.866, 16.38], [9.651, 4.77, 6.027], [9.295, 4.494, 7.6], [0.684, 6.497, 9.04], [6.132, 10.405, 5.44], [3.072, 6.178, 5.198], [5.498, 2.694, 11.337], [4.128, 8.732, 5.668], [7.008, 7.414, 7.217], [8.808, 6.131, 5.693], [6.715, 4.896, 7.982], [2.352, 7.602, 7.263], [0.845, 1.062, 10.673], [8.712, 0.802, 5.042], [2.887, 0.64, 12.358], [2.51, 1.845, 7.353], [8.995, 0.766, 9.588], [10.159, 5.635, 12.823], [4.592, 6.972, 11.782], [8.52, 1.68, 23.83], [2.839, 6.946, 19.742], [8.461, 0.043, 19.788], [6.644, 7.325, 19.108], [7.147, 1.618, 19.723], [8.49, 3.431, 21.876], [1.671, 3.457, 18.165], [9.59, 3.307, 18.127], [0.835, 8.666, 23.904], [4.401, 8.708, 20.164], [6.415, 5.909, 16.86], [1.84, 5.145, 20.066], [4.644, 5.168, 22.36], [8.523, 8.672, 23.84], [8.487, 10.419, 21.884], [10.263, 6.425, 15.237], [5.764, 3.422, 22.064], [3.274, 1.673, 23.842], [8.493, 6.93, 21.874], [1.909, 1.696, 20.002], [0.52, 6.925, 22.074], [3.02, 3.457, 19.75], [6.828, 3.563, 18.17], [9.72, 5.094, 20.225], [3.276, 8.663, 23.83], [7.234, 6.921, 23.456], [1.725, -0.004, 18.109], [9.9, 5.176, 22.361], [4.622, 5.943, 14.708], [7.98, 4.342, 15.555], [7.228, 3.426, 23.456], [3.241, 6.902, 21.882], [8.416, 6.759, 19.767], [2.985, 10.418, 19.72], [9.9, 8.671, 22.373], [3.234, 10.425, 21.885], [3.235, 3.413, 21.876], [3.274, 5.159, 23.836], [9.9, 1.674, 22.368], [0.833, 1.674, 23.898], [0.83, 5.174, 23.894], [7.231, 10.423, 23.464], [5.318, 8.611, 18.253], [9.669, 1.719, 20.236], [0.512, 3.424, 22.078], [1.985, 10.42, 23.473], [6.084, 8.669, 23.888], [0.513, 10.421, 22.09], [8.272, 3.379, 19.674], [5.73, 5.365, 18.761], [6.079, 5.172, 23.885], [4.198, 6.923, 18.204], [8.52, 5.18, 23.827], [0.45, 5.042, 18.553], [5.554, 1.829, 18.444], [7.198, 5.102, 20.109], [4.412, 1.768, 20.174], [1.983, 6.916, 23.467], [8.315, 6.368, 16.012], [9.211, 6.155, 17.993], [4.643, 1.673, 22.366], [9.373, 8.604, 20.046], [6.081, 1.679, 23.889], [9.638, 0.137, 18.245], [7.116, 9.827, 18.412], [4.652, 8.667, 22.363], [0.541, 1.668, 18.453], [5.759, 10.423, 22.079], [0.246, 3.824, 14.818], [1.984, 3.42, 23.465], [5.766, 6.918, 22.065], [4.356, 5.222, 20.256], [9.654, 9.561, 14.32], [3.392, 3.765, 15.278], [10.225, 8.025, 13.004], [1.829, 8.693, 19.895], [5.774, 3.978, 15.879], [9.086, 2.45, 15.599], [1.845, 2.079, 14.865], [4.004, 4.255, 12.824], [4.425, 3.603, 18.231], [5.881, 2.79, 13.918], [4.474, -0.007, 18.27], [8.234, 1.34, 13.714], [7.879, 0.488, 16.124], [8.731, 8.383, 16.818], [6.171, 8.986, 16.287], [5.729, 7.54, 13.514], [1.39, 6.774, 18.178], [0.237, 1.411, 13.588], [7.708, 7.004, 14.215], [0.368, 8.758, 18.084], [6.189, 0.472, 14.426], [8.462, 5.322, 11.462]]}, "run_times": ["melt and quench of 2 cells with the learned potential PET-MAD, 64 runs (166 atoms): 2,122 to 6,489 s each on 4 vCPUs (AMD EPYC, Intel Xeon).", "r²SCAN relaxation, 128 runs (166 atoms): 437 to 18,633 s each on 16 vCPUs (AMD EPYC, Intel Xeon).", "HSE06 single point, 4 runs (166 atoms): 492 to 839 s each on 16 vCPUs (AMD EPYC)."]}